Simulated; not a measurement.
{"formula": "SmPtSn", "space_group": "Pnma", "property": "optical response and colour of a metal", "method": {"name": "r²SCAN", "program": "our DFT code", "known_error": "In our tests on 21 metals, its reflectance near 633 nm missed the measured one by 4 percentage points in the median, but by 19 to 28 in copper, TiN and AuAl₂, and in an earlier test by 38 in VN."}, "notes": ["The spectrum is that of independent particles, without local fields or spin–orbit coupling. The free electrons' damping isn't calculated, but taken as 0.1 eV. The transitions between bands are smeared by 0.1 eV, and their lifetimes, which would smooth peaks and dips, are left out.", "A reflectance is a flat surface's at normal incidence, and the colour is that of its mirror reflection in daylight. They and ε are means over polarisations. The film is free-standing and has that mean ε, and the sunlight is AM1.5G. The sphere is far smaller than the wavelength, and a value for a range is a mean over photon energy.", "The 4f electrons of Sm are held in the core, so every transition from or to them is missing.", "The lowest plasmon is taken as the first energy at which ε₁ rises through zero with an ε₂ under 2, or under 5 if that zero is sharp. The strongest peak of energy loss can lie far higher. Over 8 eV ε₁ often grazes zero, so the plasmon can be many eV wide, and another zero could have counted. Its energy hasn't been tested against measurement.", "The remaining notes are on the crystal's structure and ground state.", "A real form can lie above another if it is made at high pressure or temperature. DFT can also misrank two forms, as r²SCAN puts rutile above anatase, and hcp Co above bcc.", "Sm is calculated as trivalent, with its 4f electrons held in the core, so their moment and levels are left out. Its PAW file is pslibrary's, regenerated with an added f projector that was set by agreement with VASP.", "The ground state's values with spin–orbit coupling are our DFT code's without it, plus the changes that VASP finds in r²SCAN, since our DFT code can't add it with our PAW files that hold 4f electrons in the core."], "values": {"unscreened_plasma_energy_of_free_electrons_eV": 3.62, "least_unscreened_plasma_energy_over_polarisations_eV": 2.95, "polarisation_of_plasmon_and_onset": "along b", "lowest_plasmon_eV": 13.8, "interband_onset_eV": null, "reflectance_percent": {"450 nm": 41, "550 nm": 41, "633 nm": 49, "650 nm": 50}, "permittivity_at_633_nm": {"ε1": -0.27, "ε2": 13}, "interband_ε2": {"0.5 eV": 39, "0.75 eV": 26, "1 eV": 23, "1.25 eV": 23, "1.5 eV": 17, "2 eV": 12, "3 eV": 10, "5 eV": 9.2}, "plasmonic_quality_−ε1/ε2_at_633_nm": 0.02, "colour_CIELAB": {"L*": 71, "a*": 5, "b*": 2, "C*": 5}, "sunlight_absorbed_by_an_opaque_piece_percent": 49, "daylight_through_a_10_nm_film_percent": 36, "width_of_hyperbolic_range_eV": 0.0, "absorption_of_a_small_sphere_in_water_um2_per_um3": {"400 to 700 nm": 17, "700 to 1350 nm": 7.2}, "mean_interband_ε2_from_800_to_2500_nm": 24}, "structure": {"cell": {"a": 7.356, "b": 4.591, "c": 8.026}, "sites": [["Sm", "4c", 0.012, 0.25, 0.1961], ["Pt", "4c", 0.288, 0.25, 0.9098], ["Sn", "4c", 0.1773, 0.25, 0.5845]], "relaxed_in": "r²SCAN", "starting_structure": "a calculated one from the Materials Project"}, "ground_state": {"method": "r²SCAN", "program": "our DFT code", "energy_above_hull_meV_per_atom": 9, "magnetic_order_without_4f_moments": "none"}, "notes_on_the_results": {"notes": ["The free electrons' plasma energy is 3.62 eV (2.9 along a, 4.5 along b and 3.2 along c). The plasmon is given for light polarised along b, where the crystal conducts best. That polarisation's ε₁ first rises through zero at 1.59 eV, but with an ε₂ of 11 that is too damped to count as a plasmon. The lowest zero that is sharp, or has little loss, is the plasmon at 13.80 eV.", "For light polarised along b, the ε₂ of the transitions between bands is already over 1 at 0.3 eV, the lowest energy that is looked at, so no onset is given. A clear window, in which it stays under 1 just above the plasmon, is looked for only where the plasmon lies under 5 eV.", "At 633 nm, by axis, ε is −6.5 + 14i along a, −0.42 + 11i along b and 6.1 + 14i along c. Depending on the polarisation, it reflects 59% along a, 44% along b and 42% along c, a contrast of 17 points.", "The absorption of a small sphere of it in water has no strong, clear peak between 0.5 and 5 eV, but rises to 53 μm² per μm³ by 5 eV. The sphere's plasmon needs ε₁ near −3.5 and a small ε₂.", "From 0.76 eV to 2.35 eV, ε₁ is negative for one polarisation and positive for another, and that is the widest of several such stretches. But to count as hyperbolic it has to be larger in size than ε₂ in both, and no such range is 0.05 eV wide. Within that stretch it comes nearest at 1.15 eV, where ε is 15 + 28i along a, −11 + 21i along b and −2.0 + 22i along c.", "The remaining notes are on the crystal's structure and ground state.", "The crystal lies 9 meV per atom above another structure of this formula, one from the Materials Project in space group P-62m."]}, "run_times": {"this_property": ["Our DFT code, r²SCAN single point with independent-particle optics (12 atoms, 224 k-points, 112-point k-mesh for the optics, 205 bands, k·p interpolation between the k-points): 4.0 min on 4 vCPUs (AMD EPYC)."]}}